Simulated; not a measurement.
{"formula": "MoCr2", "space_group": "Fd-3m", "property": "electric field gradients and quadrupole couplings", "method": {"name": "r²SCAN", "program": "dft", "known_error": "In our tests on 74 crystals, 83 quadrupole couplings of various elements lay typically 10% from the measured ones, and within 25% four times in five, though small ones can be far off."}, "notes": ["The gradients are for atoms at rest. Vzz is the tensor's principal value of largest size. A coupling is the size of eQVzz/h, for the isotope's tabulated quadrupole moment Q (Stone, IAEA, INDC(NDS)-0833, 2021)."], "values": {"sites": {"Mo": {"Vzz_1e21_V_per_m2": 0.0}, "Cr": {"Vzz_1e21_V_per_m2": -1.9, "asymmetry": 0.0, "Vzz_axis": "along ⟨111⟩", "isotope": "53Cr", "quadrupole_coupling_size_MHz": 6.88, "highest_NQR_line_MHz": 3.44}}}, "structure": {"origin_choice": 2, "cell": {"a": 6.769}, "sites": [["Mo", "8a", 0.125, 0.125, 0.125], ["Cr", "16d", 0.5, 0.5, 0.5]], "relaxed_in": "r²SCAN", "starting_structure": "a calculated one from the Open Quantum Materials Database"}, "ground_state": {"method": "r²SCAN", "program": "dft", "energy_above_hull_meV_per_atom": 305, "magnetic_order": "none"}, "notes_on_the_results": {"notes": ["Among the atoms of Cr, Vzz lies along 4 different directions.", "By Löwdin's projections, Cr's d orbitals hold 5.21 electrons, and dxy + dx²−y² − (dxz + dyz)/2 − dz² is −0.13, with z along the axis of Vzz. These counts move charge from anions to cations, so they compare only between sites with like neighbours, and to about 0.03 electron. A positive imbalance makes Vzz more positive, but uneven p orbitals, which aren't counted, often outweigh it."]}, "run_times": {"this_property": ["r²SCAN single point with electric field gradients, 2 runs (6 atoms): 5 s (13×13×13 k-mesh) and 14 s (17×17×17 k-mesh) on 4 vCPUs (AMD EPYC).", "r²SCAN single point (6 atoms, 11×11×11 k-mesh): 8 s on 4 vCPUs (AMD EPYC).", "Together these used 1.8 vCPU-minutes."]}}